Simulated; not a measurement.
{"formula": "C13H12N4O2S2", "space_group": "P-1", "property": "spin–orbit splittings at the band edges", "method": {"name": "r²SCAN with spin–orbit coupling", "program": "dft", "known_error": "In our tests on 11 semiconductors with no atom heavier than tellurium, r²SCAN's split-off energies were typically 5% under the measured ones (in Carrier and Wei, arXiv:cond-mat/0403409), while its gaps are usually too narrow, and its spin splittings have had only one test against measurement (Sakano et al., arXiv:1205.3005)."}, "notes": ["The bands, and so the gap, were made self-consistent with spin–orbit coupling, with no atom moved.", "The crystal has an inversion, which with time reversal keeps every level twofold, so no band's spins are split.", "Coordinates of k are in the reciprocal axes of the conventional cell.", "The remaining notes are on the crystal's structure and ground state.", "In a crystal of molecules, the gap in r²SCAN+rVV10 was typically 35 to 45% narrower than by G₀W₀ in our tests."], "structure": {"cell": {"a": 5.853, "b": 9.454, "c": 12.575, "alpha": 72.33, "beta": 86.47, "gamma": 80.44}, "sites": [["C", "2i", 0.0132, 0.0983, 0.3084], ["C", "2i", 0.0462, 0.1629, 0.3969], ["C", "2i", 0.0979, 0.2777, 0.5722], ["C", "2i", 0.1175, 0.6971, 0.4776], ["C", "2i", 0.1601, 0.2813, 0.8747], ["C", "2i", 0.1475, 0.9594, 0.813], ["C", "2i", 0.1433, 0.7555, 0.565], ["C", "2i", 0.1297, 0.5142, 0.1106], ["C", "2i", 0.2638, 0.139, 0.4455], ["C", "2i", 0.2861, 0.1952, 0.5334], ["C", "2i", 0.3042, 0.984, 0.8913], ["C", "2i", 0.2814, 0.3694, 0.1181], ["C", "2i", 0.2967, 0.5647, 0.3543], ["H", "2i", 0.1215, 0.3221, 0.6398], ["H", "2i", 0.2235, 0.9697, 0.9735], ["H", "2i", 0.1859, 0.2914, 0.0976], ["H", "2i", 0.1776, 0.4825, 0.3719], ["H", "2i", 0.2422, 0.6575, 0.2797], ["H", "2i", 0.312, 0.7385, 0.6016], ["H", "2i", 0.3479, 0.3154, 0.2026], ["H", "2i", 0.4111, 0.0769, 0.4143], ["H", "2i", 0.4521, 0.1762, 0.5732], ["H", "2i", 0.4285, 0.3888, 0.0608], ["H", "2i", 0.463, 0.9037, 0.8977], ["H", "2i", 0.471, 0.51, 0.3422], ["O", "2i", 0.0752, 0.9764, 0.1892], ["O", "2i", 0.3115, 0.6188, 0.447], ["N", "2i", 0.0203, 0.7629, 0.0658], ["N", "2i", 0.182, 0.0152, 0.2708], ["N", "2i", 0.196, 0.8826, 0.7426], ["N", "2i", 0.1844, 0.6458, 0.0579], ["S", "2i", 0.1419, 0.4751, 0.8244], ["S", "2i", 0.4004, 0.1671, 0.8415]], "relaxed_in": "r²SCAN+rVV10", "starting_structure": "a measured one from the Crystallography Open Database"}, "values": {"r²SCAN_gap_without_the_coupling_eV": 3.08, "r²SCAN_gap_with_the_coupling_eV": 3.08, "valence_top_at": "zone-boundary point k = (0.5, 0.5, 0.5)", "conduction_bottom_at": "zone-boundary point k = (0.5, 0.5, 0.5)", "valence_spin_splitting_meV": 0, "valence_spin_splitting_coefficient_α_eV_Å": 0, "conduction_spin_splitting_meV": 0, "conduction_spin_splitting_coefficient_α_eV_Å": 0}, "ground_state": {"method": "r²SCAN+rVV10", "program": "dft", "energy_above_hull_meV_per_atom": 303, "magnetic_order": "none"}, "notes_on_the_results": {"notes": ["Without the coupling, neither edge is a threefold level that lies clear of the other bands, so no split-off energy is given.", "The remaining notes are on the crystal's structure and ground state.", "Its volume ends 8% smaller than in the measured structure from which it began. The calculation leaves out thermal and zero-point expansion."]}, "run_times": {"this_property": ["r²SCAN single point, 2 runs (66 atoms): 20 s (24 k-points) and 41 s (72 k-points) on 16 vCPUs (Intel Xeon).", "r²SCAN single point with band energies, 2 runs (66 atoms, 24 k-points): 15 s (bands at 38 k-points) and 67 s (bands at 89 k-points) on 16 vCPUs.", "r²SCAN+SOC single point with band energies (66 atoms, 24 k-points, with a search for the band edges over many further k-points): 95 s on 16 vCPUs (Intel Xeon).", "Together these used 63 vCPU-minutes."]}}